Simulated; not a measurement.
{"formula": "KLi2AcAs2", "space_group": "P-3m1", "property": "Bader charges", "method": {"name": "r²SCAN+rVV10, with Bader's analysis of the density", "program": "our DFT code", "known_error": "In our tests on over 100 crystals, our DFT code's and VASP's mean charges of an element differed by 0.01 e in the median, and by about 0.3 e at most, in perchlorates, where our DFT code's match a calculation with all the electrons."}, "notes": ["A Bader charge is not an oxidation state: in a salt it's usually smaller, and in an alloy it also counts how the atoms share the space.", "Our own script averages the atoms' charges, and gives any maximum of the density on a bond between two like atoms of a non-metal or metalloid to those atoms.", "The values leave out spin–orbit coupling.", "The remaining notes are on the crystal's structure and ground state.", "The gap in r²SCAN+rVV10 is typically 20 to 30% too narrow, by our tests."], "structure": {"cell": {"a": 4.513, "c": 8.67}, "sites": [["K", "1a", 0, 0, 0], ["Li", "2d", "1/3", "2/3", 0.2358], ["Ac", "1b", 0, 0, 0.5], ["As", "2d", "1/3", "2/3", 0.7208]], "relaxed_in": "r²SCAN+rVV10", "starting_structure": "a calculated one from the Alexandria database"}, "values": {"mean_charges_e": {"K": 0.73, "Li": 0.86, "Ac": 1.78, "As": -2.11}, "mean_basin_volumes_Å3": {"K": 22.8, "Li": 4.2, "Ac": 26.8, "As": 47.4}}, "ground_state": {"method": "r²SCAN+rVV10", "program": "our DFT code", "energy_above_hull_meV_per_atom": 0, "magnetic_order": "none"}, "run_times": {"this_property": ["Our DFT code, r²SCAN+rVV10 single point with Bader charges (6 atoms, 320 k-points): 30 s on 4 vCPUs (Intel Xeon)."]}}